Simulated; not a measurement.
{"formula": "Nb14MoZn", "space_group": "P4/mmm", "property": "electric field gradients and quadrupole couplings", "method": {"name": "r²SCAN", "program": "dft", "known_error": "In our tests on 74 crystals, 83 quadrupole couplings of various elements lay typically 10% from the measured ones, and within 25% four times in five, though small ones can be far off."}, "caution": "Some of these results are doubtful; see the notes after them.", "structure": {"cell": {"a": 6.548, "c": 6.589}, "sites": [["Nb", "1a", 0, 0, 0], ["Nb", "1c", 0.5, 0.5, 0], ["Nb", "2e", 0, 0.5, 0.5], ["Nb", "2f", 0, 0.5, 0], ["Nb", "8r", 0.2452, 0.2452, 0.2512], ["Mo", "1b", 0, 0, 0.5], ["Zn", "1d", 0.5, 0.5, 0.5]], "relaxed_in": "r²SCAN", "starting_structure": "a calculated one from the Alexandria database"}, "values": {"sites": null}, "ground_state": {"method": "r²SCAN", "program": "dft", "energy_above_hull_meV_per_atom": 35, "magnetic_order": "none"}, "notes_on_the_results": {"notes": ["The gradients are for atoms at rest. Vzz is the tensor's principal value of largest size, in 10²¹ V/m², and η its asymmetry. C_Q is the size of eQVzz/h, for ⁹³Nb, which has spin 9/2 and Q = −320 mb (Stone, IAEA, INDC(NDS)-0833, 2021). A site's number counts its element's sites in the structure's order. None is given as a value, since a gradient at Nb didn't settle.", "The gradient at Nb1 didn't settle, since its Vzz of about −0.40 changes by 0.40 on a coarser mesh of k-points.", "At Nb2, Vzz = +9.93 along c and η = 0, so ⁹³Nb has C_Q = 76.9 MHz and its highest NQR line at 12.8 MHz.", "At Nb3, Vzz = +12.5 at right angles to c and η = 0.04, so ⁹³Nb has C_Q = 96.7 MHz and its highest NQR line at 16.1 MHz.", "The gradient at Nb4 didn't settle, since its Vzz of about +0.93 changes by 0.38 on a coarser mesh of k-points.", "At Nb5, Vzz = +3.43 along its bonds to Nb and Zn and η = 0.62, so ⁹³Nb has C_Q = 26.5 MHz and its highest NQR line at 4.28 MHz. A coarser mesh of k-points changes it by 5%.", "By Löwdin's projections, Nb2's d orbitals hold 4.40 electrons, and dxy + dx²−y² − (dxz + dyz)/2 − dz² is +0.04, with z along the axis of Vzz; Nb3's d orbitals hold 4.45 electrons, and dxy + dx²−y² − (dxz + dyz)/2 − dz² is +0.04, with z along the axis of Vzz; Nb5's d orbitals hold 4.35 electrons, and dxy + dx²−y² − (dxz + dyz)/2 − dz² is +0.10, with z along the axis of Vzz. These counts move charge from anions to cations, so they compare only between sites with like neighbours, and to about 0.03 electron. A positive imbalance makes Vzz more positive, but uneven p orbitals, which aren't counted, often outweigh it.", "Vzz at other sites: Mo +1.68, Zn −0.07. Vzz at Zn is unsure, since it changes much with the k-points.", "At another element's site that isn't called unsure, a coarser mesh of k-points may change the gradient by up to a quarter, or by 0.04 × 10²¹ V/m² where it is small."]}, "run_times": {"this_property": ["r²SCAN single point with electric field gradients (16 atoms, 686 k-points): 22 s on 16 vCPUs (Intel Xeon).", "r²SCAN single point with electric field gradients (16 atoms, 320 k-points): 39 s on 4 vCPUs (Intel Xeon).", "r²SCAN single point (16 atoms, 686 k-points): 27 s on 16 vCPUs (Intel Xeon).", "Together these used 16 vCPU-minutes."]}}